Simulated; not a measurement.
{"formula": "Ba3NbO6", "space_group": "P1", "property": "refractive index and optical absorption", "method": {"name": "r²SCAN by independent particles, moved to HSE06's gap, without excitons, local fields, phonons or spin–orbit coupling", "program": "dft", "known_error": "We have no test on magnets, and in our tests on 54 other crystals with direct gaps over 1.2 eV, it missed the refractive index measured below the gap by 3% on average."}, "notes": ["The onsets share the error of HSE06's gap. We have no test on such magnets, and in our tests on 44 magnetic insulators of 3d metals HSE06 missed the measured gap by 0.7 eV on average.", "Coordinates of k are in the reciprocal axes of the conventional cell.", "The remaining notes are on the crystal's structure and ground state.", "Where the moments lie on non-metals, the gap in r²SCAN can be far narrower than a hybrid functional's.", "r²SCAN can choose the wrong magnetic order, or give one to a crystal that really has none."], "caution": "Some of these results are doubtful; see the notes after them.", "values": {"refractive_index_at_long_wavelengths": 2.04, "electronic_permittivity": 4.18, "refractive_index_at_589_nm": 2.18, "refractive_index_at_589_nm_by_polarisation": {"at 57° from c": 2.03, "at 34° from c": 2.04, "at 26° from b": 2.43}, "birefringence_at_long_wavelengths": 0.231, "birefringence_at_589_nm": 0.405, "abbe_number": null, "onset_of_direct_absorption_at_1_per_μm_eV": 2.44, "onset_above_band_gap_eV": 0.04, "onset_of_direct_absorption_at_10_per_μm_eV": 3.12, "direct_absorption_at_589_nm_per_μm": 0, "efficiency_of_an_ideal_solar_cell_0.5_μm_thick_by_direct_absorption_percent": 13.5}, "structure": {"cell": {"a": 6.105, "b": 6.125, "c": 6.422, "alpha": 61.35, "beta": 61.5, "gamma": 61.22}, "sites": [["Ba", "1a", 0, 0, 0], ["Ba", "1a", 0.2155, 0.2688, 0.2811], ["Ba", "1a", 0.4578, 0.5027, 0.5597], ["Nb", "1a", 0.7297, 0.7628, 0.754], ["O", "1a", 0.4335, 0.9141, 0.6162], ["O", "1a", 0.4518, 0.6162, 0.1041], ["O", "1a", 0.5121, 0.0171, 0.9593], ["O", "1a", 0.8624, 0.4571, 0.6536], ["O", "1a", 0.9048, -0.0029, 0.4729], ["O", "1a", 0.9976, 0.594, 0.9234]], "relaxed_in": "r²SCAN", "starting_structure": "a calculated one from the Alexandria database"}, "ground_state": {"method": "r²SCAN", "program": "dft", "energy_above_hull_meV_per_atom": 93, "magnetic_order": "ferromagnetic", "kind_of_order_is_decided_in_this_method": false}, "notes_on_the_results": {"notes": ["Every transition is moved up by 1.23 eV, which makes the least direct gap 2.42 eV, as in HSE06. The band gap in HSE06 is 2.39 eV, and without phonons nothing is absorbed between the two.", "The transition across r²SCAN's least direct gap, at the zone-boundary point k = (0.5, 0.5, 0.5), is forbidden or nearly so: its Kane energy 2|p|²/m is under 0.01 eV. No transition at that point up to 3.0 eV higher has a mean Kane energy of 1 eV.", "The polarisations' onsets lie close together: their spread, from where one reaches 1 per μm to where all do, is 0.07 eV.", "Up to 9 eV, the mean ε₂, smoothed, has peaks of 1.0 at 2.6 eV, 2.1 at 3.5 eV, 0.64 at 5.2 eV and 4.4 at 6.9 eV.", "The mean index rises by 0.1776 from 656 to 486 nm, for an Abbe number of 6.6, which doesn't count, since the crystal absorbs at or near those wavelengths.", "Sunlight (AM1.5G) offers 7.6 mA/cm² above the band gap of 2.39 eV, of which a film 500 nm thick on a mirror, with no reflection at its front, absorbs 7.0. With only the radiative loss of a perfect absorber with that gap, a film's efficiency would be 13.5%. That is as uncertain as the absorption near the edge.", "The shift exceeds the gap that it corrects, so the strength of the absorption near the edge is uncertain. Where that absorption is strong, the index is uncertain too, even at long wavelengths. In a magnet one shift for all transitions is crude, and those within an ion's own shell, which colour many such crystals, are missing.", "The remaining notes are on the crystal's structure and ground state.", "The magnetic order is undecided, since the lowest states are too close to rank with confidence.", "The gap depends on the order: in r²SCAN and on the same k-points, another state, with opposed spins and no net moment, has a gap that is 0.05 eV wider."]}, "run_times": {"this_property": ["HSE06 single point with band energies (10 atoms, 48 k-points, bands at 9 k-points, spin-polarised): 59 s on 16 vCPUs (AMD EPYC).", "r²SCAN single point with independent-particle optics, 2 runs (10 atoms, 210 k-points, spin-polarised): 42 s (1 k-point for the optics, 35 empty bands) and 8.2 min (56 empty bands) on 16 vCPUs (AMD EPYC).", "Together these used 2.6 vCPU-hours."]}}